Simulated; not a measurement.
{"formula": "C5H5CuN4", "space_group": "Pca2_1", "property": "spin–orbit splittings at the band edges", "method": {"name": "r²SCAN with spin–orbit coupling", "program": "dft", "known_error": "In our tests on 11 semiconductors with no atom heavier than tellurium, r²SCAN's split-off energies were typically 5% under the measured ones (in Carrier and Wei, arXiv:cond-mat/0403409), while its gaps are usually too narrow, and its spin splittings have had only one test against measurement (Sakano et al., arXiv:1205.3005)."}, "notes": ["The bands, and so the gap, were made self-consistent with spin–orbit coupling, with no atom moved.", "Coordinates of k are in the reciprocal axes of the conventional cell.", "The remaining notes are on the crystal's structure and ground state.", "The gap in r²SCAN+rVV10 is typically 20 to 30% too narrow, by our tests."], "caution": "The crystal's structure or ground state is in some doubt; see the notes after the results.", "values": {"r²SCAN_gap_without_the_coupling_eV": 1.84, "r²SCAN_gap_with_the_coupling_eV": 1.84, "valence_top_at": "near k = (0, 0.04, 0.33)", "conduction_bottom_at": "zone-boundary point k = (0, 0.5, 0)", "valence_spin_splitting_meV": 3, "conduction_spin_splitting_meV": 0, "conduction_spin_splitting_coefficient_α_eV_Å": "under 0.05"}, "structure": {"cell": {"a": 11.292, "b": 6.812, "c": 7.896}, "sites": [["Cu", "4a", 0.0115, 0.2145, 0], ["C", "4a", -0.0002, 0.9804, 0.3361], ["C", "4a", 0.1308, 0.4155, 0.5503], ["C", "4a", 0.166, 0.5608, 0.9319], ["C", "4a", 0.2307, 0.6675, 0.4233], ["C", "4a", 0.2361, 0.3033, 0.556], ["N", "4a", 0.0034, 0.0989, 0.2284], ["N", "4a", 0.1281, 0.5946, 0.4855], ["N", "4a", 0.1609, 0.3795, 0.9986], ["N", "4a", 0.2358, 0.1198, 0.6168], ["H", "4a", 0.0498, 0.3554, 0.6032], ["H", "4a", 0.0843, 0.622, 0.883], ["H", "4a", 0.1605, 0.0613, 0.6644], ["H", "4a", 0.1855, 0.054, 0.139], ["H", "4a", 0.2285, 0.814, 0.3707]], "relaxed_in": "r²SCAN+rVV10", "starting_structure": "a measured one from the Crystallography Open Database"}, "ground_state": {"method": "r²SCAN+rVV10", "program": "dft", "energy_above_hull_meV_per_atom": 196, "magnetic_order": "none"}, "notes_on_the_results": {"notes": ["Without the coupling, neither edge is a threefold level that lies clear of the other bands, so no split-off energy is given.", "Spins at the valence edge: the band's two branches lie 2.6 meV apart. The edge lies 0.138 Å⁻¹ from the zone-boundary point k = (0, 0, 0.5), where time reversal makes them meet, and 27 meV higher than the band there. That is more than the splitting, so the edge has been moved by something else, and no linear coefficient describes it.", "Spins at the conduction edge: the band's two branches lie within 1 meV of each other. Near the zone-boundary point k = (0, 0.5, 0) they have no splitting that is linear in k, or one with a coefficient under 0.05 eV Å. The fit gives about 0.010, which is too small to be resolved here.", "The remaining notes are on the crystal's structure and ground state.", "Its volume ends 7% smaller than in the measured structure from which it began."]}, "run_times": {"this_property": ["r²SCAN single point (60 atoms, 18 k-points): 28 s on 4 vCPUs (AMD EPYC).", "r²SCAN single point (60 atoms, 72 k-points): 19 s on 16 vCPUs (AMD EPYC).", "r²SCAN single point with band energies, 3 runs (60 atoms, 18 k-points): from 18 s (bands at 13 k-points) to 52 s (bands at 55 k-points) on 16 vCPUs, summing to 1.7 min.", "r²SCAN+SOC single point with band energies (60 atoms, 18 k-points, with a search for the band edges over many further k-points): 1.9 min on 16 vCPUs (AMD EPYC).", "Together these used 65 vCPU-minutes."]}}